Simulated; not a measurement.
{"formula": "DyAg(C2O4)(SO4)·H2O", "space_group": "C2/m", "property": "refractive index and optical absorption", "method": {"name": "r²SCAN+rVV10 by independent particles, moved to HSE06's gap, without excitons, local fields, phonons or spin–orbit coupling", "program": "our DFT code"}, "notes": ["Local fields, which are strong in a molecule or a molecular ion, would lower the index most along its bonds, and can halve the birefringence, though they hardly changed a carbonate's. The 4f electrons of Dy are held in the core, so every transition from or to them is missing, and the real crystal can absorb light below these onsets.", "Coordinates of k are in the reciprocal axes of the conventional cell.", "The remaining notes are on the crystal's structure and ground state.", "Dy is calculated as trivalent, with its 4f electrons held in the core, so their moment and levels are left out. Its PAW file is pslibrary's, regenerated with an added f projector that was set by agreement with VASP.", "r²SCAN+rVV10 puts Cu's and Ag's filled d levels too high, so such a compound's gap is typically 0.8 to 1.5 eV too narrow, and can close."], "values": {"refractive_index_at_long_wavelengths": 1.69, "electronic_permittivity": 2.84, "refractive_index_at_589_nm": 1.71, "refractive_index_at_589_nm_by_polarisation": {"along b": 1.66, "at 18° from c": 1.66, "at 44° from a": 1.8}, "birefringence_at_long_wavelengths": 0.134, "birefringence_at_589_nm": 0.139, "abbe_number": 47, "onset_of_direct_absorption_at_1_per_μm_eV": 4.66, "onset_above_band_gap_eV": 0.03, "onset_of_direct_absorption_at_10_per_μm_eV": 4.84, "direct_absorption_at_589_nm_per_μm": 0, "efficiency_of_an_ideal_solar_cell_0.5_μm_thick_by_direct_absorption_percent": 0.0}, "structure": {"cell": {"a": 13.518, "b": 6.853, "c": 8.991, "beta": 116.37}, "sites": [["Ag", "4i", 0.0822, 0, 0.1675], ["Dy", "4i", 0.2443, 0, 0.7626], ["H", "4i", 0.3036, 0, 0.4815], ["H", "4i", 0.4169, 0, 0.642], ["C", "4g", 0, 0.3899, 0], ["C", "4i", 0.018, 0, 0.4303], ["S", "4i", 0.3286, 0, 0.2034], ["O", "4i", 0.0564, 0, 0.7162], ["O", "4i", 0.1199, 0, 0.4726], ["O", "4i", 0.2564, 0, 0.0222], ["O", "4i", 0.3366, 0, 0.6014], ["O", "4i", 0.4447, 0, 0.2394], ["O", "8j", 0.0901, 0.3081, 0.0889], ["O", "8j", 0.1985, 0.3267, 0.7216]], "relaxed_in": "r²SCAN+rVV10", "starting_structure": "a calculated one from the Materials Project"}, "ground_state": {"method": "r²SCAN+rVV10", "program": "our DFT code", "energy_above_hull_meV_per_atom": 53, "magnetic_order_without_4f_moments": "none"}, "notes_on_the_results": {"notes": ["Every transition is moved up by 1.42 eV, which makes the least direct gap 4.66 eV, as in HSE06. The band gap in HSE06 is 4.62 eV, and without phonons nothing is absorbed between the two.", "The transition across r²SCAN+rVV10's least direct gap, at the zone-boundary point k = (0.5, 0.5, −0.5), is weak: its Kane energy 2|p|²/m is 0.21 eV, as a mean over polarisations. The first transition at that point whose mean Kane energy is 1 eV or more lies 2.62 eV higher.", "Some polarisation reaches 1 per μm at 4.66 eV, and at 5.04 eV all of them do, a spread of 0.39 eV. The first polarisation lies along b and the last at 30° from c, 90° apart.", "Up to 12 eV, the mean ε₂, smoothed, has 5 peaks, of which the lowest in energy and the most prominent are 0.67 at 4.9 eV, 1.6 at 7.0 eV, 2.8 at 9.6 eV and 2.9 at 11.2 eV.", "The onsets share the error of HSE06's gap. In our tests on crystals other than halides to which it gave 4 to 6 eV, HSE06 missed 14 measured band gaps by 0.4 eV on average, nearly always too narrow, and 28 edges of absorption by as much, either way."], "on_the_method": {"known_error": "We have no test with 4f electrons held in the core, and in our tests on 54 other crystals with direct gaps over 1.2 eV, it missed the refractive index measured below the gap by 3% on average."}}, "run_times": {"this_property": ["Our DFT code, HSE06 single point with band energies (32 atoms, 16 k-points, bands at 4 k-points): 2.1 min on 16 vCPUs (AMD EPYC).", "Our DFT code, r²SCAN+rVV10 single point with independent-particle optics, 2 runs (32 atoms, 48 k-points): 28 s (1 k-point for the optics, 58 empty bands) and 4.5 min (96 empty bands) on 16 vCPUs (AMD EPYC).", "Together these used 1.9 vCPU-hours."]}}